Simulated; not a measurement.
{"formula": "ZrSnO4", "space_group": "I-4m2", "property": "Seebeck coefficient against doping and temperature", "of": {"carriers": "holes"}, "method": {"name": "Boltzmann equation at a constant relaxation time, on r²SCAN's bands with spin–orbit coupling", "program": "The DFT code and BoltzTraP2 26.3.1", "known_error": "In our only tests with gaps over 1 eV in r²SCAN, on three oxides and TiCoSb, whose gaps reach 2.2 eV, it fell short of all 14 measured coefficients, typically by a third."}, "notes": ["BoltzTraP2 interpolated the bands from 144 k-points that symmetry leaves distinct, and misses further points near the edges by about 2 meV.", "Each mass is that of one parabolic band with as many holes and the same conductivity or Seebeck coefficient.", "The values without an axis are for grains of all orientations side by side.", "While one sign of carrier conducts, the coefficient depends on how the relaxation time changes with energy, and not on its length. The second set of values has scattering in proportion to the density of states, which in doped crystals missed measurements by more, nearly always falling short, and sometimes had the wrong sign.", "Doping only moves the Fermi level in the static crystal's bands, which is crude at 10²¹ per cm³. Phonon drag and polarons are left out, and whether the crystal can be so doped or so heated isn't calculated.", "The remaining notes are on the crystal's structure and ground state.", "The gap in r²SCAN is typically 20 to 30% too narrow, by our tests."], "caution": "Some of these results are doubtful; see the notes after them.", "structure": {"cell": {"a": 3.969, "c": 10.718}, "sites": [["Zr", "2a", 0, 0, 0], ["Sn", "2c", 0, 0.5, 0.25], ["O", "4e", 0, 0, 0.2027], ["O", "4f", 0, 0.5, 0.0541]], "relaxed_in": "r²SCAN", "starting_structure": "a calculated one from the Alexandria database"}, "values": {"net_doping_per_cm3": [1e+18, 1e+19, 1e+20, 1e+21], "seebeck_coefficient_microvolt_per_K": {"300 K": [711, 513, 321, 166], "600 K": [855, 656, 459, 272], "900 K": [913, 715, 517, 322]}, "seebeck_coefficient_with_scattering_by_density_of_states_microvolt_per_K": {"300 K": [602, 405, 214, 65], "600 K": [746, 548, 352, 176], "900 K": [834, 636, 439, 253]}, "seebeck_coefficient_by_axis_microvolt_per_K": {"a": {"300 K": [732, 534, 342, 185], "600 K": [869, 671, 474, 284], "900 K": [920, 722, 524, 328]}, "c": {"300 K": [664, 466, 271, 103], "600 K": [791, 593, 396, 214], "900 K": [870, 672, 475, 285]}}, "conductivity_over_relaxation_time_1e18_per_ohm_m_s": {"300 K": [0.0063, 0.063, 0.61, 4.9], "600 K": [0.0046, 0.046, 0.45, 4.3], "900 K": [0.0041, 0.041, 0.41, 4.1]}, "conductivity_over_relaxation_time_by_axis_1e18_per_ohm_m_s": {"a": {"300 K": [0.0066, 0.066, 0.65, 5.7], "600 K": [0.0056, 0.056, 0.56, 5.4], "900 K": [0.0053, 0.053, 0.53, 5.3]}, "c": {"300 K": [0.0058, 0.057, 0.54, 3.3], "600 K": [0.0026, 0.026, 0.25, 2.1], "900 K": [0.0018, 0.018, 0.18, 1.7]}}, "fermi_level_below_the_valence_band_top_eV": {"300 K": [-0.14, -0.08, -0.02, 0.05], "600 K": [-0.37, -0.25, -0.13, 0.0], "900 K": [-0.61, -0.44, -0.26, -0.07]}, "conductivity_mass_in_electron_masses": {"300 K": [4.4, 4.5, 4.6, 5.8], "600 K": [6.2, 6.2, 6.2, 6.5], "900 K": [6.8, 6.8, 6.8, 6.9]}, "seebeck_mass_in_electron_masses": {"300 K": [5.4, 5.4, 5.6, 7.1], "600 K": [8.2, 8.2, 8.3, 8.8], "900 K": [8.6, 8.6, 8.6, 8.7]}, "highest_power_factor_over_relaxation_time_1e10_W_per_m_K2_s": {"300 K": 14, "600 K": 32, "900 K": 42}, "doping_at_that_power_factor_per_cm3": {"300 K": 1e+21, "600 K": 1e+21, "900 K": 1e+21}, "seebeck_coefficient_at_that_power_factor_microvolt_per_K": {"300 K": 166, "600 K": 272, "900 K": 322}, "gap_of_these_bands_eV": 3.92}, "ground_state": {"method": "r²SCAN", "program": "dft", "energy_above_hull_meV_per_atom": 86, "magnetic_order": "none"}, "notes_on_the_results": {"notes": ["The bands have a gap of 3.92 eV, against a gap of 3.92 eV without spin–orbit coupling.", "Within 0.3 eV of their top, the valence bands have maxima at the zone-boundary point k = (0.5, 0.5, 0.5) (2 valleys), at the zone-boundary point k = (0, 0, 1) (one valley, shared by 2 bands, 0.13 eV lower), at a point near k = (0.51, 0.26, 0) (8 valleys, in one spin–orbit branch, 0.23 eV lower), at the zone-boundary point k = (0.5, 0.5, 0.5) (2 valleys, 0.24 eV lower) and further off at other points. Here k is in the reciprocal axes of the conventional cell. Valleys with a barrier of under 15 meV between them count as one. Where the coupling parts the spins, a valley that is named for a point may lie beside it.", "The highest power factor is sought among the dopings of 10¹⁷ to 10²¹ per cm³ that give the coefficient the carriers' own sign, and leave the Fermi level within 0.5 eV of the gap. At 300, 600 and 900 K it is still rising at one of those limits.", "The remaining notes are on the crystal's structure and ground state.", "Another structure of this formula, one from Alexandria in space group Cmmm, lies 44 meV per atom below the crystal."]}, "run_times": {"this_property": ["r²SCAN+SOC single point with band energies, 2 runs (6 atoms, 128 k-points): 11 s (bands at 17 k-points) and 17 s (bands at 60 k-points) on 4 vCPUs (AMD EPYC).", "r²SCAN+SOC single point with band energies (6 atoms, 128 k-points, bands at 107 k-points): 7 s on 16 vCPUs (AMD EPYC).", "BoltzTraP2, band interpolation and Boltzmann transport (6 atoms, 14 bands, 144 irreducible k-points): 9 s on 4 vCPUs (AMD EPYC).", "BoltzTraP2, band interpolation and search for valleys (6 atoms, 14 bands, 144 irreducible k-points): 3 s on 4 vCPUs (AMD EPYC).", "Together these used 4.5 vCPU-minutes."]}}